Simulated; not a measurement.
{"fragment": "Al(iPr-amd)I", "formula": "AlC8H17N2I", "abbreviations": {"iPr-amd": "N,N'-diisopropylacetamidinate, C8H17N2"}, "face": "θ-CuAl₂(101)", "about": "Part of a network of reactions for the thermal atomic layer deposition of CuAl2 on itself. The slab was cut from the crystal at rev-vdW-DF2's lattice (a = 6.044, c = 4.870 Å), and is 6.3 Å thick, with its lowest 42% of atoms held and Al and Cu outermost. In rev-vdW-DF2 its surface energy is 20% above that of the lowest face that was tried, (001), at chemical potentials midway between those of the film's equilibria with its two neighbouring solids. In rev-vdW-DF2's tests of this slab with Cl, CO and an adatom, a finer k-mesh than the energies' moved an energy of adsorption by up to 0.03 eV (2.5%), a wider cell (where the site was the same) by 0.01 eV (1.1%), and more held layers by 0.11 eV (10.4%), where the percentages are of those energies' mean size. By rev-vdW-DF2's static energies this ending would take up more Al even at the film's Al-poor limit, so a lone fragment here binds to a face that would probably be partly covered. The film is taken to be this form of the crystal, though it may grow in another, or be amorphous.", "method": "Plane-wave PAW DFT. rev-vdW-DF2 made the structures and vibrations, from starts that learned potentials proposed, and r²SCAN+rVV10, optB88-vdW and RPBE are single points on those structures. optB88-vdW is close kin to rev-vdW-DF2, so their agreement shows little, and RPBE has no dispersion, so it binds large fragments too weakly. A star marks what is adsorbed. Each fragment is alone in its cell on a clean face, where a film that grows is crowded and rough. Energies are electronic, with no zero-point energy unless they say so. The slab is Al64Cu32, with its lowest 40 atoms held, in a cell of 1.88 nm² by 25 Å, with a dipole correction. Its k-mesh is 2×2 shifted for structures and 2×2 shifted for energies, which are extrapolated from a Gaussian smearing of 0.2 eV. Each energy had a search for lower electronic states. rev-vdW-DF2's also tested for a magnet, and the other methods have spin only where it found one. Free molecules and solids were relaxed in rev-vdW-DF2 too, in cells and meshes of their own, and each method has one cutoff for them and the slab. Atoms count as bonded within 1.22 times the sum of their covalent radii plus 0.1 Å, and hollows of different stacking aren't told apart. Wavenumbers are with the slab held still, so by the reduced mass the stretch of a bond to one of its atoms is too low, by up to about half where that atom is much the lighter.", "search": "The learned potential PET-MAD relaxed 112 starts, which were made by docking it at random sites. It then tried 96 changes to the lowest. Another learned potential relaxed 144 more starts. DFT relaxed 4 of the proposed structures.", "known_errors": ["Against 9 binding energies of H, O and small molecules on Ru, Rh and Ir, derived from measurements, the mean absolute error was 0.33 eV (29% of the mean size) in rev-vdW-DF2, 0.49 (43%) in r²SCAN+rVV10, 0.33 (29%) in optB88-vdW and 0.29 (25%) in RPBE. In rev-vdW-DF2, all of them were too strong. RPBE's error is mostly that of NH₃ and two alkanes, which it binds too weakly or not at all. In rev-vdW-DF2, 7 differences between them of over 0.2 eV (0.61 on average) were 25% off, and 100% had the right sign. So rev-vdW-DF2 missed our pass mark (0.2 eV and 25%, with differences under 50% off and 85% right in sign). Trends between faces are barely tested. No measured case had a halogen, a precursor or a large ligand, or was on Mo or a compound.", "In all 26 whole reactions that were checked against tabulated enthalpies (of metal halides, carbonyls and RuO₄), all four methods put the way from the gaseous precursor to the film too far uphill, by a mean 1.6 to 1.9 eV a molecule (47% to 57% of the mean size). Their spread doesn't show this error, and how it's shared among the steps is unknown.", "A random 75 early fragments were searched again, about three times as hard and from another seed. In rev-vdW-DF2 that found a state over 0.1 eV lower (3% of a mean formation energy) in 6 of them, by at most 0.8 eV. The larger ones among them had had about 50 to 65 starts on PET-MAD, where later ones have 112."], "first_starts_that_became_something_else_on_PET-MAD": {"Al(iPr-amd)* + I*": 11}, "formation_energy_eV": {"reaction": "Al(solid) + 8 CH4(g) + 2 NH3(g) + HI(g) → Al(iPr-amd)I* + 11 H2(g)", "rev-vdW-DF2": 3.21, "r²SCAN+rVV10": 3.76, "optB88-vdW": 2.82, "RPBE": 6.68, "range": "3.86 eV, 94% of their mean size (0.94 eV without RPBE)", "signs": "agree"}, "in_rev-vdW-DF2": {"bonded": "Al to 1 Al and 1 Cu; N to 1 Al", "bonds_to_the_slab_Å": {"Al1–Cu(s)": [2.34], "Al1–Al(s)": [2.93], "N7–Al(s)": [2.11]}, "own_bonds_Å": {"Al1–C6": 2.44, "C2–C6": 1.49, "Al1–N7": 2.06, "C6–N7": 1.41, "N7–C8": 1.51, "C8–C10": 1.53, "C8–C14": 1.52, "Al1–N18": 1.96, "C6–N18": 1.31, "N18–C19": 1.47, "C19–C21": 1.53, "C19–C25": 1.52, "Al1–I29": 2.54}, "bader_charge_e": 0.27, "bader_charges_e": {"Al1": 2.01, "C2": -0.01, "C6": 0.93, "N7": -1.44, "C8": 0.3, "C10": 0.01, "C14": 0.0, "N18": -1.35, "C19": 0.34, "C21": 0.03, "C25": 0.01, "I29": -0.73}, "work_function_eV": {"clean": 4.58, "with_it": 3.86}, "d_band_centre_of_the_bonded_atoms_when_clean_eV": -3.3, "largest_move_of_a_slab_atom_Å": 0.1, "wavenumbers_cm-1": "18 24 41 52 68 73 76 92 108 111 118 137 162 182 199 215 227 230 260 269 276 313 346 375 392 399 450 461 488 560 591 630 793 831 867 900 907 911 932 936 977 995 1041 1098 1109 1121 1143 1153 1159 1246 1292 1308 1316 1327 1339 1347 1351 1369 1371 1395 1416 1421 1427 1429 1430 1444 1448 1448 1454 1548 2821 2878 2906 2920 2929 2946 2948 2987 2992 3005 3012 3014 3016 3018 3019 3026 3060", "poses_and_their_eV_above_it_on_the_structures_mesh": [["Al to 1 Al and 1 Cu; N to 1 Al", 0.0], ["Al to 1 Al and 1 Cu; N to 1 Al", 0.02], ["Al to 1 Al and 1 Cu; N to 1 Al", 0.17]], "structure_Å": "Al1 0.00 0.00 1.96; C2 2.95 -2.40 2.88; H3 3.59 -2.32 1.98; H4 3.56 -2.11 3.74; H5 2.65 -3.45 2.97; C6 1.77 -1.52 2.68; N7 0.56 -1.98 2.13; C8 -0.05 -3.15 2.87; H9 0.51 -4.06 2.59; C10 0.02 -2.94 4.39; H11 -0.51 -2.03 4.68; H12 -0.45 -3.79 4.89; H13 1.06 -2.87 4.76; C14 -1.50 -3.33 2.44; H15 -1.58 -3.50 1.36; H16 -2.10 -2.44 2.71; H17 -1.93 -4.21 2.94; N18 1.73 -0.22 2.84; C19 2.84 0.59 3.38; H20 3.79 0.21 2.98; C21 2.83 0.48 4.91; H22 3.65 1.08 5.33; H23 1.88 0.86 5.31; H24 2.95 -0.56 5.25; C25 2.66 2.04 2.94; H26 3.47 2.66 3.35; H27 2.69 2.13 1.85; H28 1.70 2.44 3.31; I29 -1.82 0.76 3.55; Cu(s) 0.12 0.28 -0.36; Al(s) 0.54 -2.14 0.03"}, "run_times": ["a search for a fragment's poses with the learned potential PET-MAD (125 atoms): 1,533 s on 16 vCPUs (Intel Xeon).", "relaxations with a learned potential, and not DFT (125 atoms): 23 s on one shared H100.", "rev-vdW-DF2 relaxation of a slab, 5 runs (96 to 125 atoms): 142 to 721 s each on 16 vCPUs (AMD EPYC, Intel Xeon).", "rev-vdW-DF2 single point on a slab, with a search for lower electronic states, 3 runs (96 to 125 atoms): 40 to 200 s each on 16 vCPUs (AMD EPYC, Intel Xeon).", "r²SCAN+rVV10 single point on a slab, with a search for lower electronic states, 2 runs (96 to 125 atoms): 136 to 466 s each on 16 vCPUs (Intel Xeon).", "optB88-vdW single point on a slab, with a search for lower electronic states, 2 runs (96 to 125 atoms): 31 to 46 s each on 16 vCPUs (AMD EPYC).", "RPBE single point on a slab, with a search for lower electronic states, 2 runs (96 to 125 atoms): 27 to 43 s each on 16 vCPUs (AMD EPYC).", "rev-vdW-DF2 force constants of an adsorbate by finite differences in the DFT code, 5 runs (125 atoms): 676 to 1,330 s each on 16 vCPUs (AMD EPYC, Intel Xeon)."]}